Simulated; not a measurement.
{"formula": "EuCuSeF", "space_group": "P4/nmm", "property": "magnetocrystalline anisotropy and orbital moments", "method": {"name": "r²SCAN with spin–orbit coupling, by second variation with a local stand-in for r²SCAN's exchange–correlation kernel in the spins' response", "program": "dft", "known_error": "On insulators of Gd and Eu in our tests, the results that passed our checks missed the measured anisotropy by up to 0.4 meV for each such atom."}, "notes": ["These values belong to the calculated collinear order, which may well not be the real one, and another order would have others.", "The finest k-mesh has 1,176 points, with 87 empty bands and a smearing of 0.05 eV.", "The remaining notes are on the crystal's structure and ground state.", "r²SCAN can make the volume of a compound of divalent Eu 5% too small.", "r²SCAN puts europium's filled 4f states too high, so the real gap may be much wider than r²SCAN's.", "r²SCAN can choose the wrong magnetic order, or give one to a crystal that really has none."], "caution": "Some of these results are doubtful; see the notes after them.", "structure": {"origin_choice": 2, "cell": {"a": 4.016, "c": 8.786}, "sites": [["Eu", "2c", 0.25, 0.25, 0.3337], ["Cu", "2a", 0.75, 0.25, 0], ["Se", "2c", 0.25, 0.25, 0.8285], ["F", "2b", 0.75, 0.25, 0.5]], "relaxed_in": "r²SCAN", "starting_structure": "a calculated one from the Materials Project"}, "values": {"anisotropy_constant_MJ_per_m3": null}, "ground_state": {"method": "r²SCAN", "program": "dft", "energy_above_hull_meV_per_atom": 42, "magnetic_order": "ferromagnetic", "kind_of_order_is_decided_in_this_method": false}, "notes_on_the_results": {"notes": ["None of the figures below is given as a value, since it is an oxide, a chalcogenide or a halide of Eu with under 0.5 eV of gap in r²SCAN, which is often false, as semilocal functionals put Eu's filled f levels too high, and then spoils the anisotropy.", "Spin–orbit coupling is added to the collinear state by second variation. In r²SCAN the spin moments within atomic spheres are Eu 6.73 μB. The net spin moment gives μ₀M = 1.15 T. Without spin–orbit coupling, and on a rough k-mesh, the gap is about 0.3 eV.", "The spins come out lying in the plane at right angles to c. Along c they cost 0.156 meV per magnetic atom more, so K = −0.353 MJ/m³, to within about 0.025 from the k-points and their smearing. Within the plane, a is easier than [110] by 0.023 meV per magnetic atom.", "Orbital moments within atomic spheres, in second variation, with the spins along c and then along a, and positive where parallel to the atom's spin: Eu −0.033 and −0.032 μB.", "Nor is the anisotropy settled, since in the self-consistent runs with spin–orbit coupling it has next to no gap.", "The remaining notes are on the crystal's structure and ground state.", "Going by its formulas, the lowest mixture of competing phases holds more trivalent Eu than the crystal does. r²SCAN binds that ion too weakly, and so puts the crystal too low against that mixture.", "The magnetic order is undecided, since the lowest states are too close to rank with confidence.", "The gap depends on the order: in r²SCAN and on the same k-points, another state, with opposed spins and no net moment, has a gap that is 0.15 eV wider."]}, "run_times": {"this_property": ["r²SCAN single point with force-theorem magnetic anisotropy (8 atoms, 147 k-points, spin-polarised): 43 s on 4 vCPUs (AMD EPYC).", "r²SCAN single point with force-theorem magnetic anisotropy (8 atoms, 147 k-points, 1,176-point k-mesh for the non-self-consistent bands, spin-polarised): 37 s on 16 vCPUs (AMD EPYC).", "pymatgen, Ewald sums of magnetic dipoles: 1 s on 4 vCPUs (AMD EPYC).", "r²SCAN+SOC single point (8 atoms, 1,176 k-points): 4.9 min on 16 vCPUs (AMD EPYC).", "Together these used 91 vCPU-minutes."]}}